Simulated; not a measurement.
{"formula": "EuYbI4", "space_group": "P2/m", "property": "effective masses", "method": {"name": "r²SCAN+rVV10 without spin–orbit coupling or phonons, as the bare bands' conductivity masses, averaged over each edge's carriers at 300 K", "program": "The DFT code and BoltzTraP2 26.3.1", "known_error": "We have no test on magnets or on bands as narrow as its holes', whose masses depend strongly on the functional, and whose real carriers often hop as small polarons."}, "notes": ["The layers lie in the bc plane.", "A carrier's mass is the harmonic mean over directions.", "The distance to the next band is the least at one k-point, among the states within 0.1 eV of the edge.", "A density-of-states mass is that of one band with both spins which would hold as many carriers.", "The moments are held in their order, which a real crystal may have lost at 300 K. Another order, even of nearly the same energy, can halve or double a heavy mass.", "Values are capped at 50 mₑ. A heavier mass is only rough, and the interpolation's noise can make it far too light.", "Coordinates of k are in the reciprocal axes of the conventional cell.", "The remaining notes are on the crystal's structure and ground state.", "r²SCAN can make the volume of a compound of divalent Eu 5% too small. r²SCAN binds trivalent Yb too weakly, by about 0.6 eV for each Yb atom beyond its usual error, and divalent YbCl₂ by 0.4, in our tests against measurement.", "r²SCAN puts europium's and ytterbium's filled 4f states too high, so the real gap may be much wider than r²SCAN's.", "The ground state's two gaps alone don't show whether spin–orbit coupling has inverted the bands.", "With spin–orbit coupling a gap in r²SCAN+rVV10 is usually too narrow, unless the bands are inverted, so it needn't be nearer the real one than the gap without.", "r²SCAN+rVV10 can choose the wrong magnetic order, or give one to a crystal that really has none."], "caution": "Some of these results are doubtful; see the notes after them.", "structure": {"cell": {"a": 6.988, "b": 4.508, "c": 7.852, "beta": 90.2}, "sites": [["Eu", "1a", 0, 0, 0], ["Yb", "1f", 0, 0.5, 0.5], ["I", "2m", 0.2543, 0, 0.3437], ["I", "2n", 0.2618, 0.5, 0.8225]], "relaxed_in": "r²SCAN+rVV10", "starting_structure": "a calculated one from the Open Quantum Materials Database"}, "values": {"electron_mass_mₑ": 0.62, "electron_masses_by_direction_mₑ": {"along b": 0.45, "along c": 0.46, "along a": 2.2}, "electron_mass_within_layers_mₑ": 0.45, "electron_density_of_states_mass_mₑ": 0.6, "effective_density_of_conduction_states_at_300_K_per_cm3": 1.2e+19, "conduction_bottom_at": "zone-boundary point k = (0, 0.5, 0.5)", "distance_to_the_next_conduction_band_of_its_spin_eV": 0.15, "distance_to_the_conduction_bottom_of_the_other_spin_eV": 0.3, "hole_mass_mₑ": "over 50", "hole_masses_by_direction_mₑ": {"along b": 29, "at 2° from the normal to the ab plane": "over 50", "at 2° from a": "over 50"}, "hole_mass_within_layers_mₑ": "over 50", "hole_density_of_states_mass_mₑ": 35, "effective_density_of_valence_states_at_300_K_per_cm3": 5.2e+21, "valence_top_at": "Γ", "distance_to_the_next_valence_band_of_its_spin_eV": 0.0, "distance_to_the_valence_top_of_the_other_spin_eV": 0.01}, "ground_state": {"method": "r²SCAN+rVV10", "program": "dft", "energy_above_hull_meV_per_atom": 8, "magnetic_order": "ferromagnetic", "kind_of_order_is_decided_in_this_method": false}, "notes_on_the_results": {"notes": ["Spin–orbit coupling, which is left out, takes much of r²SCAN+rVV10's gap, so the real masses may be far from these, and even several times lighter.", "Holes, whose edge lies at Γ: 29.0 mₑ along b, 290 at 2° from the normal to the ab plane and 1900 at 2° from a, with a harmonic mean of 78. Within the layers the mass runs from 29.0 mₑ along b to 290 along c, with a harmonic mean of 53, or 36.7 with the heavier counted as 50. Their density-of-states mass, that of one band with both spins which would hold as many carriers as all their valleys do, is 35.2 mₑ. At the edge's own wavevector, the next band of its spin lies 0.01 eV lower. Among the states within 0.1 eV of the edge, that vertical distance falls to zero. The other spin's edge lies about 0.01 eV lower.", "The gap of these bands, 0.58 eV, is well under HSE06's, 2.78, so their edges may be other states than the real ones, or have other shapes.", "r²SCAN+rVV10 puts europium's and ytterbium's filled 4f states too high, so the holes here may be theirs where a real crystal's aren't.", "The remaining notes are on the crystal's structure and ground state.", "The magnetic order is undecided, since the lowest states are too close to rank with confidence.", "The gap depends on the order: in r²SCAN+rVV10 and on the same k-points, another state, with opposed spins and no net moment, has a gap that is 0.05 eV wider."]}, "run_times": {"this_property": ["r²SCAN+rVV10 single point with band energies, 7 runs (6 atoms, 168 k-points, spin-polarised): from 6 s (bands at 1 k-point) to 15 s (bands at 320 k-points) on 16 vCPUs, summing to 82 s.", "BoltzTraP2, band interpolation and Boltzmann transport (6 atoms, 21 bands, 637 irreducible k-points): 45 s on 4 vCPUs (AMD EPYC).", "Together these used 25 vCPU-minutes."]}}